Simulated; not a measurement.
{"formula": "BiScIn2S6", "space_group": "P2_1/m", "property": "orbital make-up of the electronic states", "method": {"name": "r²SCAN+rVV10, with Löwdin's projections of the states", "program": "our DFT code", "known_error": "In our tests on 61 crystals, our DFT code and VASP agreed within 0.05 eV on a centre and 1 point on a share nine times in ten, but another choice of orbitals often changes a share by 10 to 60% of itself, and typically moves a centre by 0.1 eV, or by 0.3 for an early metal's d and 0.7 for a metal's p."}, "notes": ["Our DFT code projects the states on free atoms' orbitals, made orthogonal by Löwdin's method, and our own script averages over energy, so counts and shares are approximate.", "A shell's centre is the mean energy of the middle 80% of its filled states, over all its element's atoms, and its marks are the means around their 10% and 90% points. Its count includes its share of the bonds, so a formally empty shell has one too.", "Energies are from the valence-band top, and states are counted down to −17 eV. A shell may have gaps between its marks, so its centre is a mean and needn't be a level. Weight in a distant band can pull a mark far out, and the centre too.", "The shares of the highest filled and the lowest empty state are means over any states that are degenerate with them. Those within 0.3 eV can differ, since a flatter band nearby can outweigh that state.", "The rest of the states lies in shells that aren't named, such as most elements' outer s, or in no orbital, as between the atoms. Most metals' empty p shells aren't projected on, so their neighbours' counts and shares take in part of that weight.", "The d shell of Sc is wide enough to take in part of the neighbours' states, so its weight in the filled states can be too high.", "These states are calculated without spin–orbit coupling, which would split Bi 6p and In 5p.", "The remaining notes are on the crystal's structure and ground state.", "Without spin–orbit coupling, the gap in r²SCAN+rVV10 of a compound of Pb, Bi or Po can be far wider than the real one, as it is in PbTe and Bi₂Te₃.", "With spin–orbit coupling a gap in r²SCAN+rVV10 is usually too narrow, so it needn't be nearer the real one than the gap without."], "caution": "The crystal's structure or ground state is in some doubt; see the notes after the results.", "structure": {"cell": {"a": 11.284, "b": 3.818, "c": 12.759, "beta": 115.91}, "sites": [["Bi", "2e", 0.2114, 0.25, 0.1094], ["Sc", "2e", 0.1802, 0.25, 0.6107], ["In", "2e", 0.5974, 0.25, 0.1416], ["In", "2e", 0.9804, 0.25, 0.752], ["S", "2e", 0.0183, 0.25, 0.3935], ["S", "2e", 0.2332, 0.25, 0.8258], ["S", "2e", 0.5734, 0.25, 0.9182], ["S", "2e", 0.6722, 0.25, 0.3698], ["S", "2e", 0.7435, 0.25, 0.7293], ["S", "2e", 0.9682, 0.25, 0.0921]], "relaxed_in": "r²SCAN+rVV10", "starting_structure": "a calculated one from the Open Quantum Materials Database"}, "values": {"filled_shells": {"Bi 6s": {"electrons_per_atom": 1.9, "centre_eV": -9.86, "lower_mark_eV": -13.5, "upper_mark_eV": -3.7}, "Bi 6p": {"electrons_per_atom": 2.1, "centre_eV": null, "lower_mark_eV": null, "upper_mark_eV": -1.6}, "Sc 3d": {"electrons_per_atom": 1.6, "centre_eV": null, "lower_mark_eV": null, "upper_mark_eV": -0.7}, "In 5s": {"electrons_per_atom": 0.9, "centre_eV": -6.01, "lower_mark_eV": -12.6, "upper_mark_eV": -3.2}, "In 5p": {"electrons_per_atom": 1.6, "centre_eV": null, "lower_mark_eV": null, "upper_mark_eV": -1.5}, "S 3p": {"electrons_per_atom": 4.7, "centre_eV": -1.94, "lower_mark_eV": -4.5, "upper_mark_eV": -0.4}}, "shares_within_0.3_eV_of_the_valence_band_top_percent": {"S 3p": 93, "Sc 3d": 2, "Bi 6s": 1, "Bi 6p": 1, "In 5p": 1, "the rest": 3}, "shares_within_0.3_eV_of_the_conduction_band_bottom_percent": {"In 5s": 30, "S 3p": 26, "Sc 3d": 16, "Bi 6p": 14, "In 5p": 3, "the rest": 10}, "shares_of_the_highest_filled_state_percent": {"S 3p": 90, "Bi 6s": 3, "Bi 6p": 2, "Sc 3d": 1, "the rest": 2}, "shares_of_the_lowest_empty_state_percent": {"In 5s": 30, "S 3p": 26, "Bi 6p": 22, "Sc 3d": 12, "In 5p": 2, "the rest": 8}}, "ground_state": {"method": "r²SCAN+rVV10", "program": "our DFT code", "energy_above_hull_meV_per_atom": 76, "magnetic_order": "none"}, "notes_on_the_results": {"notes": ["Part of Bi 6p lies far down, among the s bands, which pull its lower mark down to −11.3 eV, and can pull its centre too, which comes out at −3.84 eV, so neither is given as a value.", "Part of Sc 3d lies far down, among the s bands, which pull its lower mark down to −8.9 eV, and can pull its centre too, which comes out at −2.26 eV, so neither is given as a value.", "Part of In 5p lies far down, among the s bands, which pull its lower mark down to −12.8 eV, and can pull its centre too, which comes out at −6.14 eV, so neither is given as a value.", "The remaining notes are on the crystal's structure and ground state.", "The crystal's relaxation moved far from the starting structure."]}, "run_times": {"this_property": ["Our DFT code, r²SCAN+rVV10 single point with density of states (20 atoms, 63 k-points, 450-point k-mesh for the density of states): 57 s on 16 vCPUs (AMD EPYC)."]}}